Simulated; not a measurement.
{"formula": "SrMg5Pt2", "space_group": "Immm", "property": "plasma frequency and Fermi velocity", "method": {"name": "r²SCAN", "program": "The DFT code and BoltzTraP2 26.3.1", "known_error": "In our tests on 28 metals, its plasma frequencies missed the measured ones by 13% in the median and were mostly too high, most of all in the magnets Fe and FeSn, at 1.7 and 2.6 times the measured."}, "notes": ["BoltzTraP2 interpolated the bands from 1408 irreducible k-points. The sums over the Fermi surface are at 300 K, without spin–orbit coupling. The plasma frequency is Drude's, unscreened. All electrons are taken to have one mean free path λ, which isn't calculated. Correlations that make electrons heavier are left out."], "values": {"plasma_frequency_eV": 5.06, "rms_fermi_velocity_1e5_m_per_s": 6.49, "resistivity_times_mean_free_path_1e-16_ohm_m2": 13.9, "lowest_plasma_frequency_eV": 4.9, "highest_plasma_frequency_eV": 5.21, "resistivity_times_mean_free_path_along_best_axis_1e-16_ohm_m2": 13.4, "resistivity_times_mean_free_path_along_worst_axis_1e-16_ohm_m2": 14.2}, "structure": {"cell": {"a": 4.322, "b": 8.112, "c": 10.32}, "sites": [["Sr", "2a", 0, 0, 0], ["Mg", "2d", 0.5, 0, 0.5], ["Mg", "8l", 0, 0.1828, 0.3306], ["Pt", "4j", 0.5, 0, 0.249]], "relaxed_in": "r²SCAN", "starting_structure": "a calculated one from the Alexandria database"}, "ground_state": {"method": "r²SCAN", "program": "dft", "energy_above_hull_meV_per_atom": 14, "magnetic_order": "none"}, "notes_on_the_results": {"notes": ["The plasma frequency is 5.21 eV along a, 5.08 along b and 4.90 along c, with a root mean square of 5.06. On their own k-mesh, these sums have 0.53 states per eV and atom at the Fermi level.", "The resistivity times λ is 13.4 × 10⁻¹⁶ Ω m² along a, 14.0 along c and 14.2 along b, with a harmonic mean of 13.9."]}, "run_times": {"this_property": ["r²SCAN single point with band energies (8 atoms, 288 k-points, bands at 78 k-points): 16 s on 4 vCPUs (AMD EPYC).", "r²SCAN single point with band energies, 6 runs (8 atoms, 288 k-points): from 10 s (bands at 200 k-points) to 22 s (bands at 1,408 k-points) on 16 vCPUs (AMD EPYC), summing to 84 s.", "BoltzTraP2, band interpolation and Boltzmann transport, 4 runs (8 atoms, 6 bands): from 7 s (78 irreducible k-points) to 15 s (1,408 irreducible k-points) on 4 vCPUs (AMD EPYC), summing to 37 s.", "Together these used 26 vCPU-minutes."]}}